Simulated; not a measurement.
{"formula": "V3Co", "space_group": "Pm-3n", "property": "surface energy and work function", "of": {"face": "(1 1 1)", "terminations": ["3 V, with Co at 0.67 Å beneath it as cut", "Co, with 3 V at 0.67 Å beneath it as cut"]}, "method": {"name": "r²SCAN on a slab", "program": "dft", "known_error": "In our r²SCAN tests, work functions were 0.2 eV too low on average and up to 0.7 (37 faces of 16 crystals), and five elements' mean surface energies within 21% of measurement; compounds' are untested."}, "notes": ["The slab has no spin, so any moment that Co would take up at the face is left out.", "The surface stress is rough: in our test on one face of a metal, it went from 0.8 to 1.9 N/m with the mesh and the thickness.", "The cut breaks 40.7 V–V (2.31 to 2.83 Å) and 32.5 V–Co (2.58 Å) bonds per nm², for the two new faces together.", "The slab's two sides differ, so its energy and stress are their means, and any pair of numbers is in the order of the terminations.", "The slab is bare and stoichiometric. A learned potential (PET-OMat) chose its cut and starting positions, from which r²SCAN relaxed it, with its middle held. A reconstruction may have been missed, and no other thickness was tried."], "values": {"mean_surface_energy_J_per_m2": 3.29, "work_function_eV": [3.79, 3.93], "mean_tensile_surface_stress_averaged_over_directions_N_per_m": 3.1, "outer_atoms_move_out_from_slab_middle_A": [{"V": -0.12}, {"Co": -0.33}]}, "structure": {"cell": {"a": 4.616}, "sites": [["V", "6c", 0.25, 0, 0.5], ["Co", "2a", 0, 0, 0]], "relaxed_in": "r²SCAN", "starting_structure": "a calculated one from the Materials Project", "slab": {"atoms": 32, "thickness_A": 10.7, "surface_cell": {"a": 6.53, "b": 6.53, "gamma": 60.0}}}, "ground_state": {"method": "r²SCAN", "program": "dft", "energy_above_hull_meV_per_atom": 0, "magnetic_order": "none"}, "notes_on_the_results": {"notes": ["Another cut of this face gives 3.28 J/m²."]}, "run_times": {"this_property": ["The learned potential PET-OMat, first guess at the structure, which DFT may not use (8 atoms): 9 s on 4 vCPUs (Intel Xeon).", "The learned potential PET-OMat, screening and relaxations of candidate slabs, 4 runs (at most 112 atoms): from 40 s (1 face) to 1.7 min (8 faces) on 16 vCPUs (AMD EPYC), summing to 4.3 min.", "r²SCAN relaxation in a fixed cell, 7 runs (cell with vacuum): from 2.2 min (24 atoms, 64 k-points, 6 steps) to 23 min (64 atoms, 24 k-points, 6 steps) on 16 vCPUs, summing to 54 min.", "r²SCAN single point, 11 runs: from 28 s (16 atoms, 1,215 k-points) to 9.7 min (64 atoms, 45 k-points, cell with vacuum) on 16 vCPUs, summing to 36 min.", "r²SCAN single point, 3 runs (8 atoms): from 18 s to 54 s (both of those: 2,160 k-points) on 4 vCPUs (AMD EPYC), summing to 1.9 min.", "Together these used 25 vCPU-hours.", "These runs were for 7 cuts of its faces together."]}}